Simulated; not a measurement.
{"material": "amorphous Fe₈₃B₁₀Si₇", "nominal_atomic_percent": {"B": 10.0, "Fe": 83.0, "Si": 7.0}, "how_its_cells_were_made": "The learned potential PET-OMat-S 1.0 cooled 4 melts of about 100 atoms (starting temperature 2500 to 2700 K) at 68 to 220 K/ps, with its pressure corrected to DFT's, to 45% of their starting temperature, and then to 300 K in a few ps. VASP, in r²SCAN at one k-point, with collinear spin from a ferromagnetic start, then relaxed each glass's atoms and volume at 0 K. So fast a quench leaves more disorder than a real glass has, and the composition may really crystallise or unmix.", "cell": "Number 3 of 4. One cell's values scatter about the glass's.", "atoms_in_the_cell": {"B": 10, "Fe": 83, "Si": 7}, "structure": {"method": "A learned potential's quench, relaxed in r²SCAN by VASP.", "cubic_cell_side_angstrom": 10.386, "positions_angstrom": {"B": [[2.74, 2.39, 4.31], [9.96, 2.84, 3.77], [8.79, 9.85, 0.4], [9.17, 8.47, 9.82], [9.07, 7.83, 5.43], [4.53, 6.41, 3.89], [5.83, 2.1, 9.76], [5.09, 7.68, 6.86], [4.24, 10.32, 5.51], [4.65, 1.36, 1.79]], "Fe": [[7.9, 6.04, 4.72], [1.54, 7.14, 7.71], [7.04, 4.98, 2.46], [7.25, 8.42, 0.72], [3.11, 8.39, 9.22], [2.63, 5.84, 3.19], [5.99, 5.9, 8.06], [2.43, 1.85, 2.02], [3.13, 0.47, 8.71], [2.59, 4.44, 1.21], [4.63, 5.69, 1.84], [1.39, 3.89, 3.59], [0.06, 6.27, 4.39], [9.6, 6.28, 6.83], [4.88, 1.9, 7.95], [5.0, 8.51, 4.85], [5.52, 8.08, 8.86], [5.42, 10.37, 9.84], [4.54, 2.16, 5.4], [8.72, 4.88, 8.77], [6.41, 5.81, 0.1], [8.16, 10.24, 6.49], [9.94, 9.36, 4.0], [8.68, 6.29, 0.77], [6.79, 3.57, 8.65], [1.85, 3.1, 9.76], [0.34, 2.91, 1.58], [7.53, 4.66, 6.58], [0.99, 1.25, 3.9], [3.45, 8.87, 6.85], [10.03, 0.6, 1.63], [8.81, 7.3, 2.99], [0.75, 8.12, 5.76], [2.1, 5.52, 9.43], [6.23, 7.3, 2.86], [5.62, 9.85, 2.33], [9.15, 2.39, 7.12], [5.54, 6.17, 5.63], [0.52, 4.27, 7.97], [3.47, 10.1, 0.86], [6.86, 2.26, 6.12], [1.15, 2.79, 5.8], [0.58, 6.04, 1.86], [5.64, 10.0, 7.12], [4.88, 8.06, 0.83], [10.1, 8.42, 1.39], [6.23, 1.95, 3.15], [7.43, 1.04, 0.46], [7.24, 7.78, 6.65], [2.35, 7.42, 0.96], [4.47, 4.1, 9.34], [3.47, 4.45, 5.09], [8.12, 3.88, 0.54], [0.09, 0.36, 6.06], [6.21, 0.31, 4.83], [9.61, 8.53, 7.66], [9.38, 4.67, 2.83], [3.82, 0.6, 3.59], [9.57, 0.25, 8.82], [0.99, 1.66, 8.03], [9.74, 4.25, 5.5], [9.61, 2.47, 9.68], [2.63, 0.96, 6.23], [8.42, 2.36, 2.27], [0.05, 4.66, 0.08], [7.94, 7.07, 8.86], [2.86, 3.37, 7.53], [2.28, 9.54, 4.67], [8.71, 1.15, 4.41], [5.76, 3.28, 1.11], [4.05, 3.27, 2.87], [3.0, 7.09, 5.26], [7.48, 8.77, 4.44], [0.9, 9.17, 9.9], [3.84, 2.06, 0.02], [7.53, 9.41, 8.84], [3.68, 8.2, 2.9], [1.62, 9.83, 2.23], [0.04, 6.84, 9.5], [5.73, 4.25, 4.36], [7.27, 1.3, 8.42], [3.62, 5.96, 7.4], [7.99, 10.04, 2.47]], "Si": [[1.4, 9.59, 7.62], [7.9, 3.48, 4.3], [1.5, 5.33, 6.03], [1.32, 7.82, 3.28], [1.39, 0.98, 0.06], [5.15, 4.03, 6.81], [4.18, 6.34, 9.86]]}}, "density": {"method": "The volume that VASP's r²SCAN gave after the learned potential's quench.", "known_error": "Against 31 measured amorphous metals it was 3% high on average, and its root-mean-square error in a change was 9%.", "g_per_cm3": 7.32}}